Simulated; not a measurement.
{"formula": "BaSr3O4", "space_group": "Cmmm", "property": "point defect", "of": {"defect": "interstitial H"}, "method": {"name": "DD-RSH-CAM supercell at one k-point, with the atoms held where r²SCAN left them after a search in PBEsol, and corrected for its size", "program": "VASP 6.6.1, with our DFT code for the band gap and the permittivities, and pydefect 0.10.1 for the correction", "known_error": "Hydrogen's levels were 0.13 eV from measured ones on average in eight semiconductors, though in wide gaps it came out deep where a shallow state is also seen."}, "notes": ["Charges from +1 to −1 were calculated, in a supercell of 48 atoms whose images lie 9.8 Å apart. There, at one mean-value k-point, away from Γ, VASP relaxed twelve defect structures with PBEsol, and then, with r²SCAN, the best at each charge that the defect held. A relaxation stops, often at its first step in the second functional, once it is predicted to gain under 4 meV more in the first or 8 meV in the second, and that gain is counted. One that runs out of steps may have up to 50 meV left. The size correction (after Kumagai and Oba) uses a static permittivity of 23 to 25 by axis.", "VASP then ran DD-RSH-CAM on four of the defect's structures and on the perfect cell, with the atoms held. Those are the states that were stable in r²SCAN or might become so, and the hybrid hasn't tested any other charge. The valence-band top is the perfect cell's highest level, moved by r²SCAN's step from its k-point to the true top, and the gap of 5.6 eV is DD-RSH-CAM's by our DFT code. DD-RSH-CAM's share of exact exchange falls from 100% at short range to 28% at long range, which is the inverse of the crystal's electronic permittivity, and is half way between at 0.3 Å.", "Only its likeliest places were calculated, so a lower one may have been missed. Only the nearest neighbours are listed, so longer bonds may be left out.", "In our tests on nine oxides of Zn, Cd or main-group metals, DD-RSH-CAM's gap was always wider than the measured one, by 0.7 eV on average. So this gap may be too wide, and levels may lie nearer one edge or both than is given.", "The remaining notes are on the crystal's structure and ground state.", "The gap in r²SCAN is typically 20 to 30% too narrow, by our tests."], "caution": "The crystal's structure or ground state is in some doubt; see the notes after the results.", "values": {"host_band_gap_eV": 5.64, "stable_charges": [1, -1], "transition_levels": [{"charges": "+1/-1", "above_valence_band_eV": 4.24, "below_conduction_band_eV": 1.4}]}, "structure": {"cell": {"a": 7.45, "b": 10.521, "c": 3.715}, "sites": [["Ba", "2a", 0, 0, 0], ["Sr", "2b", 0.5, 0, 0], ["Sr", "4f", 0.25, 0.25, 0.5], ["O", "4h", 0.261, 0, 0.5], ["O", "4i", 0, 0.255, 0]], "relaxed_in": "r²SCAN", "starting_structure": "a calculated one from the Alexandria database"}, "ground_state": {"method": "r²SCAN", "program": "our DFT code", "energy_above_hull_meV_per_atom": 26, "magnetic_order": "none"}, "notes_on_the_results": {"notes": ["As the Fermi level rises through the gap, the defect's charge goes from +1 to −1. (+1/−1) lies 4.24 eV above the valence-band top and 1.40 eV below the conduction-band bottom. It takes more than one electron at once (negative U), and there the charge 0 lies 1.39 eV higher by a hydrogen-like estimate.", "Counting from the valence-band top, the study from r²SCAN's energies, in HSE06's gap of 4.2 eV, has (+1/−1) at 3.08 eV. That puts (+1/−1) 1.09 eV below HSE06's conduction-band bottom.", "At a charge of +1, it has 1 O at 0.97 Å. At a charge of −1, it has 2 Sr at 2.18 Å, 2 Ba at 2.30 Å and 4 O at 2.52 to 2.63 Å.", "The remaining notes are on the crystal's structure and ground state.", "Learned potentials relaxed some other structures of this formula and put them higher, and DFT didn't calculate them, so one may still be lower."]}, "run_times": {"this_property": ["Our DFT code, r²SCAN DFPT permittivity and Born charges with their ground state (8 atoms, 54 k-points, further k-points of its own for the field's response): 22 s on 4 vCPUs (AMD EPYC).", "Our DFT code, RPA@r²SCAN dielectric matrix at one q-point with its ground state (8 atoms, 9 k-points, 1,307 empty bands, 150 eV screening cutoff): 12 s on 16 vCPUs (AMD EPYC).", "Our DFT code, DD-RSH-CAM single point (8 atoms, 45 k-points): 17 s on 16 vCPUs (AMD EPYC).", "Our DFT code, DD-RSH-CAM's screened stand-in single point with band energies (8 atoms, 45 k-points, bands at 3 k-points): 26 s on 16 vCPUs (AMD EPYC).", "Our DFT code, r²SCAN single point (8 atoms, 54 k-points): 6 s on 4 vCPUs (AMD EPYC).", "Our DFT code, HSE06 single point with band energies (8 atoms, 45 k-points, bands at 3 k-points): 23 s on 16 vCPUs (AMD EPYC).", "Our DFT code, r²SCAN single point with band energies (8 atoms, 128 k-points, bands at 4 k-points): 5 s on 4 vCPUs (AMD EPYC).", "Our DFT code, r²SCAN DFPT Γ-point phonons, permittivity and Born charges with their ground state (8 atoms, 54 k-points, further k-points of its own for the field's response): 15 s on 16 vCPUs (AMD EPYC).", "pydefect, finite-size charge corrections, 17 runs: 2 to 4 s each on 4 vCPUs, summing to 38 s.", "Its runs, timed or not, include those on the perfect crystal, and the semilocal search for the defect's structures."]}}